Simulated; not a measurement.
{"material": "amorphous SiO₂/largely crystalline HfO₂ with an oxide layer of 50% Ba and 50% Nd", "family": "dipole layers between amorphous silica and largely crystalline hafnia", "design": {"dopant": "Ba", "codopant": "Nd", "share": 50}, "added_cations_1e14_per_cm2": {"Ba": 3.63, "Nd": 3.63}, "method": "Learned potentials made this structure. NEP89 quenched the two films, and PET-MAD relaxed them, and then, with every mass set to 25 u, melted the middle of the stack at 5000 K, held it at 3200 K for 4.5 ps, cooled it to 1400 K in 9 ps and then to 100 K, and relaxed it. r²SCAN in our DFT code at 500 eV (PAW, Γ point, dipole correction) then relaxed it for up to 12 steps, towards 0.12 eV/Å. Atoms tagged 0 stayed where the potentials put them, and those tagged 2 moved as one body. The undoped stacks' and crystalline oxides' values were calculated beforehand in our DFT code, with the same PAW files. A threshold shift is the vacuum step of a blank, which is the same stack with a layer of HfO₂, less this stack's. The learned potential is poor for open 4f shells, so it melted La in place of Nd, and only the DFT relaxation tells the two apart. There Nd is trivalent, with its 4f electrons held in the core, so their levels are left out of the gap.", "check_against_measurements": "This method missed its check: for six elements, differences between mean shifts were 0.32 V off, where 0.25 was allowed and predicting no change gives 0.44. That supports a large change's direction, and not its size. The other quantities are unchecked. No measured shift was compared for Ba. No measured shift was compared for Nd.", "limits": "There is no silicon channel, gate metal or fixed charge, and the layer was put at the interface by hand. The potentials have no explicit long-range electrostatics. PET-MAD's energies favour large dipoles more than r²SCAN's do, so it probably exaggerates differences between layers. The slab's free faces can set its gap. The melt's height is fixed by an assumed volume for each oxide, which the added thickness mostly repeats.", "note": "This is one small glass. Its step scatters from glass to glass by 0.6 to 1.2 V, depending on the layer, so only the mean of many is a prediction. A state's shares are as our DFT code divides it among the atoms, and another division would give other shares.", "caution": "Some of these results are doubtful; see the notes after them.", "zero_of_the_shifts": "The blank only adds HfO₂ to HfO₂, which should shift nothing, yet its vacuum step lies 0.26 ± 0.05 V from that of the stack with no layer, for an unknown cause. So the zero of these shifts is unsure by about that much, and those from the blank were mostly more negative than the measured ones.", "threshold_shift_of_all_cells_V": {"mean": -1.04, "standard_error": 0.076, "cells": 128, "mean_from_the_stack_with_no_layer": -0.775}, "r2SCAN": {"vacuum_step_hafnia_less_silica_eV": -1.64, "slab_gap_eV": 4.301, "highest_filled_state_shares": {"Si": 0.02, "O": 0.94, "Hf": 0.0, "Ba": 0.01, "Nd": 0.02}, "lowest_empty_state_shares": {"Si": 0.0, "O": 0.39, "Hf": 0.6, "Ba": 0.0, "Nd": 0.0}, "threshold_shift_V": 0.267, "largest_force_left_eV_per_angstrom": 0.081, "dopants": {"Ba": {"effective_coordination_number": 5.39, "oxygen_bond_angstrom": 2.685, "share_of_its_oxygens_on_Si": 0.47, "share_of_its_oxygens_on_Hf": 0.59}, "Nd": {"effective_coordination_number": 4.94, "oxygen_bond_angstrom": 2.375, "share_of_its_oxygens_on_Si": 0.69, "share_of_its_oxygens_on_Hf": 0.31}}, "Si_O_Si_bridges": 42, "oxygens_on_one_Si": 12, "O_O_bonds": 0}, "structure_from_the_learned_potentials": {"cell_angstrom": [10.5, 10.5, 30.0], "elements": "Si Si Si O Si O Si O O O O Si Si Si Si O O Si O Si Si O O Si O Si O O Si O O Si O Si O Si Si O Si Si Si O O O O O O O O Si O O O O Si O O O O O O O O O O O O O O O O O O Hf Hf O O O O O O O O O Hf O O O O O O O O Hf O O O Hf O Hf O O Hf O Hf Hf Hf O O O Hf O O Hf Hf O O Hf O O Hf Hf O O O Hf Hf O O Hf Hf O Hf O O O O Hf Hf O O Hf O O O Ba O O O Nd Ba Nd Ba O Nd Nd O O O Ba O O", "tags": "101111000111011101011101101001101000010001110000010101001001000001010111211112112111222122212111221211221122222222112222112121111211212112121221111111111111111111", "positions_angstrom": [[3.206, 8.299, 12.869], [4.583, 10.281, 6.415], [4.49, 6.293, 10.836], [1.17, 0.954, 11.504], [8.77, 9.536, 13.9], [8.353, 3.892, 10.367], [7.96, 3.932, 8.801], [3.571, 0.845, 5.658], [2.392, 4.998, 7.92], [3.963, 4.565, 13.859], [5.736, 6.866, 9.956], [8.917, 6.332, 13.303], [2.43, 1.911, 6.174], [3.248, 3.21, 14.26], [4.554, 3.146, 10.753], [3.12, 0.434, 10.063], [4.439, 0.126, 8.018], [1.584, 2.512, 11.759], [9.932, 1.533, 7.674], [9.363, 4.117, 11.621], [8.497, 9.95, 11.03], [3.153, 6.304, 9.972], [4.771, 2.489, 9.196], [1.827, 10.169, 10.689], [4.916, 4.718, 11.03], [3.667, 1.329, 8.82], [0.748, 6.76, 9.556], [2.744, 3.464, 5.746], [8.448, 7.494, 6.972], [8.968, 7.96, 13.53], [2.618, 3.349, 15.798], [3.612, 7.319, 6.702], [8.076, 2.975, 15.438], [7.721, 10.218, 6.234], [0.664, 5.128, 6.054], [2.115, 6.365, 8.751], [6.062, 6.389, 8.441], [8.76, 3.425, 12.935], [2.249, 4.91, 6.295], [8.604, 1.15, 8.527], [9.87, 1.815, 6.07], [2.929, 2.977, 10.992], [2.367, 7.751, 14.121], [9.298, 8.567, 10.66], [9.361, 3.34, 5.732], [0.924, 1.578, 5.605], [7.606, 2.42, 8.342], [9.434, 7.773, 8.25], [8.337, 8.736, 5.932], [10.368, 8.139, 9.509], [4.711, 6.505, 7.581], [5.452, 2.393, 11.857], [7.852, 10.403, 7.846], [9.016, 10.391, 12.54], [9.651, 4.77, 6.476], [9.295, 4.494, 8.049], [0.891, 9.453, 9.554], [6.132, 10.405, 5.889], [3.072, 6.178, 5.646], [9.945, 5.733, 14.42], [4.128, 8.732, 6.116], [7.008, 7.414, 7.666], [8.808, 6.131, 6.142], [6.715, 4.896, 8.43], [2.352, 7.602, 7.712], [9.78, 9.919, 15.1], [8.712, 0.802, 5.49], [2.236, 8.981, 11.707], [2.51, 1.845, 7.802], [8.932, 0.695, 10.041], [7.4, 5.934, 13.694], [0.371, 3.508, 11.378], [8.617, 1.576, 24.436], [0.163, 5.051, 18.932], [3.336, 6.934, 20.313], [1.5, 3.585, 19.348], [1.582, 6.395, 19.514], [8.587, 3.327, 22.482], [9.786, 8.54, 20.866], [5.321, 4.662, 16.815], [0.933, 8.562, 24.51], [9.613, 6.906, 18.833], [4.534, 8.526, 20.878], [2.187, 8.766, 20.064], [4.742, 5.064, 22.966], [8.621, 8.569, 24.446], [8.584, 10.316, 22.49], [2.081, 1.247, 19.972], [5.862, 3.318, 22.67], [3.372, 1.569, 24.448], [8.59, 6.826, 22.48], [10.114, 10.261, 18.932], [0.617, 6.821, 22.68], [3.153, 3.1, 20.346], [4.468, 2.135, 14.612], [9.641, 5.065, 20.794], [3.373, 8.56, 24.436], [7.331, 6.818, 24.062], [7.307, 8.616, 20.212], [9.997, 5.073, 22.967], [0.108, 1.706, 16.968], [0.275, 5.125, 16.952], [7.326, 3.322, 24.062], [3.338, 6.798, 22.488], [8.21, 6.85, 20.341], [0.526, 8.388, 19.074], [9.997, 8.568, 22.979], [3.332, 10.321, 22.491], [3.333, 3.309, 22.482], [3.371, 5.056, 24.442], [9.998, 1.57, 22.974], [0.93, 1.57, 24.504], [0.928, 5.07, 24.5], [7.329, 10.32, 24.07], [5.759, 5.126, 18.863], [6.731, 3.315, 18.933], [0.61, 3.32, 22.684], [2.082, 10.316, 24.079], [6.182, 8.566, 24.494], [0.611, 10.317, 22.696], [8.178, 3.364, 20.434], [5.915, 1.456, 19.106], [6.176, 5.069, 24.491], [4.193, 4.966, 20.624], [8.618, 5.077, 24.433], [0.325, 1.762, 18.978], [3.438, 10.273, 20.398], [5.896, 1.527, 16.976], [4.541, 1.596, 20.853], [2.081, 6.812, 24.073], [4.548, 2.91, 16.655], [7.25, 1.488, 20.67], [4.741, 1.57, 22.972], [4.166, 2.915, 18.63], [6.179, 1.575, 24.495], [9.776, 1.618, 20.791], [7.134, 6.447, 18.426], [4.749, 8.564, 22.969], [8.504, 10.276, 20.332], [5.856, 10.319, 22.685], [7.466, 0.182, 18.54], [2.081, 3.316, 24.071], [5.863, 6.814, 22.671], [7.034, 5.156, 20.616], [4.517, 10.463, 18.782], [2.686, 6.146, 16.047], [4.332, 6.673, 18.615], [1.042, 8.307, 17.177], [7.322, 9.951, 14.553], [6.52, 3.911, 13.721], [5.933, 8.61, 17.944], [5.79, 0.258, 12.832], [9.212, 7.192, 16.317], [4.053, 9.558, 13.448], [8.259, 1.003, 16.438], [10.274, 3.578, 15.202], [1.931, 2.654, 13.393], [9.401, 5.75, 11.856], [4.214, 7.189, 12.155], [1.741, 10.058, 15.406], [6.915, 9.803, 11.15], [9.434, 3.319, 18.831]]}, "structure_after_r2SCAN": {"cell_angstrom": [10.5, 10.5, 30.0], "elements": "Si Si Si O Si O Si O O O O Si Si Si Si O O Si O Si Si O O Si O Si O O Si O O Si O Si O Si Si O Si Si Si O O O O O O O O Si O O O O Si O O O O O O O O O O O O O O O O O O Hf Hf O O O O O O O O O Hf O O O O O O O O Hf O O O Hf O Hf O O Hf O Hf Hf Hf O O O Hf O O Hf Hf O O Hf O O Hf Hf O O O Hf Hf O O Hf Hf O Hf O O O O Hf Hf O O Hf O O O Ba O O O Nd Ba Nd Ba O Nd Nd O O O Ba O O", "tags": "101111000111011101011101101001101000010001110000010101001001000001010111211112112111222122212111221211221122222222112222112121111211212112121221111111111111111111", "positions_angstrom": [[3.128, 8.216, 12.834], [4.583, 10.281, 6.415], [4.488, 6.262, 10.826], [1.124, 0.924, 11.363], [8.641, 9.371, 13.808], [8.268, 3.84, 10.365], [7.96, 3.932, 8.801], [3.571, 0.845, 5.658], [2.392, 4.998, 7.92], [3.897, 4.382, 13.767], [5.731, 6.857, 9.959], [8.918, 6.178, 13.239], [2.43, 1.911, 6.174], [3.112, 3.05, 14.096], [4.56, 3.124, 10.749], [3.159, 0.406, 10.064], [4.439, 0.126, 8.018], [1.516, 2.483, 11.607], [9.932, 1.533, 7.674], [9.35, 4.052, 11.54], [8.552, 9.954, 11.051], [3.151, 6.291, 9.968], [4.771, 2.489, 9.196], [1.831, 10.135, 10.618], [4.915, 4.691, 11.018], [3.667, 1.329, 8.82], [0.745, 6.745, 9.551], [2.744, 3.464, 5.746], [8.448, 7.494, 6.972], [8.828, 7.807, 13.414], [2.468, 3.101, 15.629], [3.612, 7.319, 6.702], [7.89, 2.691, 15.242], [7.721, 10.218, 6.234], [0.664, 5.128, 6.054], [2.115, 6.365, 8.751], [6.062, 6.389, 8.441], [8.813, 3.341, 12.871], [2.249, 4.91, 6.295], [8.604, 1.15, 8.527], [9.87, 1.815, 6.07], [2.928, 2.942, 10.965], [2.214, 7.607, 13.994], [9.34, 8.575, 10.642], [9.361, 3.34, 5.732], [0.924, 1.578, 5.605], [7.606, 2.42, 8.342], [9.434, 7.773, 8.25], [8.337, 8.736, 5.932], [10.384, 8.133, 9.487], [4.711, 6.505, 7.581], [5.466, 2.351, 11.838], [7.852, 10.403, 7.846], [9.157, 10.286, 12.564], [9.651, 4.77, 6.476], [9.295, 4.494, 8.049], [0.921, 9.432, 9.464], [6.132, 10.405, 5.889], [3.072, 6.178, 5.646], [10.021, 5.586, 14.291], [4.128, 8.732, 6.116], [7.008, 7.414, 7.666], [8.808, 6.131, 6.142], [6.715, 4.896, 8.43], [2.352, 7.602, 7.712], [9.492, 9.598, 15.162], [8.712, 0.802, 5.49], [2.231, 8.953, 11.642], [2.51, 1.845, 7.802], [8.942, 0.699, 10.044], [7.446, 5.726, 13.777], [0.335, 3.477, 11.151], [8.335, 1.08, 24.194], [-0.096, 4.579, 18.727], [3.091, 6.446, 20.065], [1.225, 3.117, 19.202], [1.338, 5.929, 19.259], [8.305, 2.83, 22.24], [9.513, 8.063, 20.635], [5.275, 4.205, 16.573], [0.65, 8.066, 24.268], [9.37, 6.434, 18.632], [4.282, 8.038, 20.635], [1.938, 8.282, 19.856], [4.46, 4.568, 22.724], [8.339, 8.072, 24.204], [8.302, 9.819, 22.248], [1.864, 0.756, 19.665], [5.579, 2.821, 22.428], [3.089, 1.072, 24.206], [8.308, 6.33, 22.239], [9.881, 9.802, 18.705], [0.335, 6.324, 22.439], [2.919, 2.62, 20.092], [4.28, 1.894, 14.358], [9.371, 4.577, 20.571], [3.091, 8.063, 24.194], [7.049, 6.321, 23.821], [7.046, 8.164, 19.951], [9.715, 4.576, 22.726], [-0.086, 1.342, 16.736], [-0.018, 4.691, 16.769], [7.044, 2.825, 23.82], [3.056, 6.301, 22.246], [7.942, 6.398, 20.103], [0.278, 7.915, 18.873], [9.715, 8.071, 22.737], [3.05, 9.825, 22.25], [3.05, 2.812, 22.241], [3.089, 4.559, 24.2], [9.716, 1.073, 22.733], [0.648, 1.074, 24.263], [0.646, 4.574, 24.258], [7.047, 9.823, 23.828], [5.543, 4.679, 18.624], [6.48, 2.834, 18.714], [0.327, 2.823, 22.442], [1.8, 9.819, 23.838], [5.9, 8.069, 24.252], [0.328, 9.821, 22.454], [7.919, 2.882, 20.197], [5.67, 0.976, 18.853], [5.894, 4.572, 24.25], [3.944, 4.486, 20.402], [8.336, 4.58, 24.191], [0.091, 1.306, 18.754], [3.2, 9.783, 20.151], [5.666, 1.083, 16.725], [4.29, 1.103, 20.604], [1.799, 6.315, 23.831], [4.376, 2.523, 16.422], [6.987, 0.991, 20.431], [4.458, 1.073, 22.73], [3.93, 2.496, 18.379], [5.896, 1.078, 24.253], [9.521, 1.14, 20.562], [6.894, 6.024, 18.201], [4.467, 8.067, 22.728], [8.249, 9.809, 20.076], [5.574, 9.822, 22.444], [7.234, -0.274, 18.27], [1.799, 2.819, 23.829], [5.581, 6.318, 22.43], [6.777, 4.691, 20.37], [4.265, 9.978, 18.517], [2.304, 5.875, 15.838], [4.091, 6.196, 18.365], [0.821, 7.888, 16.99], [7.166, 9.902, 14.31], [6.462, 3.754, 13.694], [5.669, 8.161, 17.623], [5.597, 0.165, 12.743], [8.887, 6.817, 16.177], [3.938, 9.441, 13.512], [8.052, 0.711, 16.274], [10.09, 3.291, 14.984], [1.738, 2.626, 13.251], [9.351, 5.68, 11.759], [4.2, 7.152, 12.146], [1.486, 9.792, 15.346], [6.98, 9.798, 11.234], [9.166, 2.835, 18.602]]}, "notes_on_the_results": {"known_limit": "Where our DFT code holds a lanthanide's 4f shell in the core, it uses pslibrary's PAW files with an added f projector. That projector was set by agreement with VASP, so a repeat in VASP isn't wholly independent. "}, "run_times": ["melt and quench of 2 cells with the learned potential PET-MAD, 64 runs (162 atoms): 2,136 to 4,537 s each on 4 vCPUs (AMD EPYC, Intel Xeon).", "r²SCAN relaxation in our DFT code, 128 runs (162 atoms): 134 to 1,223 s each on 16 vCPUs (AMD EPYC, Intel Xeon).", "HSE06 single point in our DFT code, 4 runs (162 atoms): 414 to 756 s each on 16 vCPUs (AMD EPYC, Intel Xeon)."]}